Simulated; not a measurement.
{"formula": "ScGa5Al", "space_group": "P4/mmm", "property": "relaxed structure and formation energy", "method": {"name": "r²SCAN", "program": "dft", "known_error": "On alloys and other crystals with few anions or none in our tests, it missed measured formation enthalpies by 0.05 eV per atom and volumes by 1.5% on average. Its competing phases and elements may have used any of our builds. Put on one zero, their energies agreed within 0.13 meV per atom in nine of ten, but about one magnetic run in fifty ended in another state."}, "notes": ["A learned potential took the relaxation's first steps, and DFT finished it. No distortion of lower symmetry was looked for, except any that an order of spins or orbitals brings, so the crystal may be unstable against one.", "The hull is built from a list of measured and predicted phases of these elements, in the same method. Most of those were relaxed by a learned potential and then loosely by DFT, which in a few left the potential's cell as it was.", "In our tests the cohesive energies of 22 transition metals missed by 0.4 eV per atom on average, and a compound carries its elements' errors in proportion.", "The states at the Fermi level are averaged over about 0.1 eV.", "A label such as Ga1 counts that element's sites, in the structure's order.", "The formation energy is relative to hcp Sc (ferromagnetic in r²SCAN, unlike the real metal; the moments lower that metal by about 40 meV per Sc atom), α-Ga and fcc Al.", "Our list of phases has no other structure of this formula, so none was compared."], "structure": {"cell": {"a": 4.433, "c": 6.471}, "sites": [["Sc", "1a", 0, 0, 0], ["Ga", "1c", 0.5, 0.5, 0], ["Ga", "4i", 0, 0.5, 0.286], ["Al", "1b", 0, 0, 0.5]], "relaxed_in": "r²SCAN", "before_relaxation": {"source": "a calculated one from the Alexandria database", "space_group": "P4/mmm", "cell": {"a": 4.408, "c": 6.74}, "sites": [["Sc", "1a", 0, 0, 0], ["Ga", "1c", 0.5, 0.5, 0], ["Ga", "4i", 0, 0.5, 0.2849], ["Al", "1b", 0, 0, 0.5]]}}, "values": {"formation_energy_eV_per_atom": -0.194, "energy_above_hull_meV_per_atom": 99, "cohesive_energy_eV_per_atom": 3.31, "band_gap_eV": 0.0, "states_at_fermi_level_per_eV_per_atom": 0.34, "unenhanced_sommerfeld_coefficient_mJ_per_K2_per_mol_of_atoms": 0.8, "density_g_per_cm3": 5.49, "volume_Å3_per_atom": 18.16, "magnetic_order": "none", "dimensions_of_bonding": 3, "is_polar": false, "nearest_neighbours_Å": {"Ga–Al": 2.61, "Ga–Ga": 2.77, "Sc–Ga": 2.89}, "neighbours": {"Sc": "12 Ga (8 at 2.89 and 4 at 3.13 Å) and 2 Al at 3.24 Å", "Ga1": "8 Ga at 2.89 Å and 4 Sc at 3.13 Å [cuboctahedron]", "Ga2": "2 Al at 2.61 Å, 7 Ga (1 at 2.77, 2 at 2.89 and 4 at 3.13 Å) and 2 Sc at 2.89 Å", "Al": "8 Ga at 2.61 Å and 2 Sc at 3.24 Å"}, "lowest_mixture_of_other_formulas": [{"formula": "ScGa3", "space_group": "Pm-3m", "share_of_atoms": 0.571, "formation_energy_eV_per_atom": -0.513, "structure_is_from": "the Materials Project"}, {"formula": "Ga", "share_of_atoms": 0.286}, {"formula": "Al", "share_of_atoms": 0.143}], "energy_above_that_mixture_meV_per_atom": 99}, "notes_on_the_results": {"notes": ["No lower state came from starting with parallel or opposed spins."]}, "run_times": {"relaxation_and_ground_state": ["The learned potential PET-MAD, first guess at the structure, which DFT may not use (7 atoms): 12 s on 4 vCPUs (AMD EPYC).", "r²SCAN single point, 9 runs: from 6 s (7 atoms, 256 k-points, light settings) to 18 s (14 atoms, 128 k-points, spin-polarised, light settings) on 4 vCPUs (AMD EPYC), summing to 1.7 min.", "r²SCAN relaxation (7 atoms, 294 k-points, 7 steps): 18 s on 4 vCPUs (AMD EPYC).", "r²SCAN relaxation (7 atoms, 640 k-points, 11 steps): 13 s on 16 vCPUs (AMD EPYC).", "r²SCAN single point with band energies (7 atoms, 384 k-points, bands at 179 k-points): 15 s on 4 vCPUs (AMD EPYC).", "Together these used 13 vCPU-minutes."]}}